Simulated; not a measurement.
{"formula": "Hg3SnTe2Cl6", "space_group": "C2/m", "property": "orbital make-up of the electronic states", "method": {"name": "r²SCAN+rVV10, with Löwdin's projections of the states", "program": "our DFT code", "known_error": "In our tests on 61 crystals, our DFT code and VASP agreed within 0.05 eV on a centre and 1 point on a share nine times in ten, but another choice of orbitals often changes a share by 10 to 60% of itself, and typically moves a centre by 0.1 eV, or by 0.3 for an early metal's d and 0.7 for a metal's p."}, "notes": ["Our DFT code projects the states on free atoms' orbitals, made orthogonal by Löwdin's method, and our own script averages over energy, so counts and shares are approximate.", "A shell's centre is the mean energy of the middle 80% of its filled states, over all its element's atoms, and its marks are the means around their 10% and 90% points. Its count includes its share of the bonds, so a formally empty shell has one too.", "Energies are from the valence-band top, and states are counted down to −17 eV. A shell may have gaps between its marks, so its centre is a mean and needn't be a level. Weight in a distant band can pull a mark far out, and the centre too.", "The shares of the highest filled and the lowest empty state are means over any states that are degenerate with them. Those within 0.3 eV can differ, since a flatter band nearby can outweigh that state.", "The rest of the states lies in shells that aren't named, such as most elements' outer s, or in no orbital, as between the atoms. Most metals' empty p shells aren't projected on, so their neighbours' counts and shares take in part of that weight.", "These states are calculated without spin–orbit coupling, which would split Hg 5d, Sn 5p and Te 5p.", "The remaining notes are on the crystal's structure and ground state.", "The gap of a halide in r²SCAN+rVV10 is typically 25 to 35% too narrow, by our tests."], "structure": {"cell": {"a": 16.414, "b": 7.616, "c": 6.308, "beta": 117.09}, "sites": [["Hg", "2a", 0, 0, 0], ["Hg", "4e", 0.25, 0.25, 0], ["Sn", "2d", 0, 0.5, 0.5], ["Te", "4i", 0.1857, 0, 0.1879], ["Cl", "4i", 0.4079, 0, 0.0651], ["Cl", "8j", 0.0956, 0.2677, 0.4629]], "relaxed_in": "r²SCAN+rVV10", "starting_structure": "a calculated one from the Alexandria database"}, "values": {"filled_shells": {"Hg 5d": {"electrons_per_atom": 9.9, "centre_eV": -5.57, "lower_mark_eV": -6.2, "upper_mark_eV": -5.1}, "Sn 5s": {"electrons_per_atom": 1.1, "centre_eV": -8.45, "lower_mark_eV": -15.2, "upper_mark_eV": -6.4}, "Sn 5p": {"electrons_per_atom": 1.8, "centre_eV": null, "lower_mark_eV": null, "upper_mark_eV": -3.3}, "Te 5s": {"electrons_per_atom": 1.9, "centre_eV": -10.21, "lower_mark_eV": -10.9, "upper_mark_eV": -5.4}, "Te 5p": {"electrons_per_atom": 4.4, "centre_eV": -1.4, "lower_mark_eV": -5.1, "upper_mark_eV": -0.2}, "Cl 3p": {"electrons_per_atom": 5.5, "centre_eV": -1.94, "lower_mark_eV": -4.1, "upper_mark_eV": -0.6}}, "shares_within_0.3_eV_of_the_valence_band_top_percent": {"Te 5p": 65, "Cl 3p": 27, "Hg 5d": 2, "Te 5s": 1, "the rest": 4}, "shares_within_0.3_eV_of_the_conduction_band_bottom_percent": {"Te 5p": 28, "Cl 3p": 16, "Sn 5s": 16, "Te 5s": 6, "Hg 5d": 3, "the rest": 31}, "shares_of_the_highest_filled_state_percent": {"Te 5p": 69, "Cl 3p": 26, "Hg 5d": 2, "Te 5s": 1, "the rest": 3}, "shares_of_the_lowest_empty_state_percent": {"Te 5p": 27, "Sn 5s": 17, "Cl 3p": 16, "Te 5s": 6, "Hg 5d": 3, "the rest": 31}}, "ground_state": {"method": "r²SCAN+rVV10", "program": "our DFT code", "energy_above_hull_meV_per_atom": 0, "magnetic_order": "none"}, "notes_on_the_results": {"notes": ["Part of Sn 5p lies far down, among the s bands, which pull its lower mark down to −14.5 eV, and can pull its centre too, which comes out at −7.61 eV, so neither is given as a value."]}, "run_times": {"this_property": ["Our DFT code, r²SCAN+rVV10 single point with density of states (12 atoms, 80 k-points, 640-point k-mesh for the density of states): 69 s on 16 vCPUs (Intel Xeon)."]}}